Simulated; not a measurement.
{"fragment": "NO", "formula": "NO", "covered_by": "acac*, 4 in the cell, or 2.5 a nm²", "abbreviations": {"acac": "acetylacetonate, C5H7O2"}, "face": "Ru(0001)", "about": "Part of a network of reactions for the thermal atomic layer deposition of Ru on itself. The slab was cut from the crystal at rev-vdW-DF2's lattice (a = 2.711, c = 4.276 Å), and is 6.4 Å thick, with its lowest 50% of atoms held. In rev-vdW-DF2's tests of this slab with Cl, CO and an adatom, a finer k-mesh than the energies' moved an energy of adsorption by up to 0.01 eV (0.5%), a wider cell (where the site was the same) by 0.01 eV (0.6%), and more held layers by 0.07 eV (3.3%), where the percentages are of those energies' mean size.", "method": "Plane-wave PAW DFT in our DFT code. rev-vdW-DF2 made the structures and vibrations, from starts that learned potentials proposed, and r²SCAN+rVV10, optB88-vdW and RPBE are single points on those structures. optB88-vdW is close kin to rev-vdW-DF2, so their agreement shows little. RPBE has no dispersion, so it binds large fragments too weakly, to the slab and to each other. A star marks what is adsorbed. Energies are electronic, with no zero-point energy unless they say so. PET-MAD ran with D3 dispersion. The slab is Ru100, with its lowest 50 atoms held, in a cell of 1.59 nm² by 25 Å, with a dipole correction. Its k-mesh is 2×2 shifted for structures and 3×3 shifted for energies, which are extrapolated from a Gaussian smearing of 0.2 eV. Each energy had a search for lower electronic states. rev-vdW-DF2's also tested for a magnet, and the other methods have spin only where it found one. In a bond or a structure the slab's atoms are marked (s) and the layer's (l), and z is from the slab's highest atom under the layer alone. Atoms count as bonded within 1.22 times the sum of their covalent radii plus 0.1 Å, and hollows of different stacking aren't told apart. Wavenumbers are with the slab held still, so by the reduced mass the stretch of a bond to one of its atoms is too low, by up to about half where that atom is much the lighter. The layer is held still too, so the stretch of a heavy atom's bond to one of its light atoms can be several times too low. The layer's copies are spectators, and whatever the equation names is added to them. Every structure has that same count, which stay whole on the slab but are arranged anew, and its energy is taken against the layer alone, as its own search arranged it, which needn't be the lowest way. What is added can squeeze the spectators into the rest of a small cell, which can cost more than on a wide face at this coverage. Only a metal atom that is added, bare or in a complex, may bond to spectators, and not if one of its ligands is their like. Any other bond to one counts as another species, and so as another step. Whether such a layer would form, or last at a process's temperature, isn't tested here.", "the_layer_alone_in_rev-vdW-DF2": {"copies_by_their_bonds": {"C to 1 Ru (×2); O to 1 Ru (×2)": 2, "C to 1 Ru (×3); O to 1 Ru; O to 2 Ru": 1, "C to 1 Ru; H to 1 Ru (×2); O to 1 Ru (×2)": 1}}, "known_errors": ["Against 9 binding energies of H, O and small molecules on Ru, Rh and Ir, derived from measurements, the mean absolute error was 0.33 eV (29% of the mean size) in rev-vdW-DF2, 0.49 (43%) in r²SCAN+rVV10, 0.33 (29%) in optB88-vdW and 0.29 (25%) in RPBE. In rev-vdW-DF2, all of them were too strong. RPBE's error is mostly that of NH₃ and two alkanes, which it binds too weakly or not at all. In rev-vdW-DF2, 7 differences between them of over 0.2 eV (0.61 on average) were 25% off, and 100% had the right sign. So rev-vdW-DF2 missed our pass mark (0.2 eV and 25%, with differences under 50% off and 85% right in sign). Trends between faces are barely tested. No measured case had a halogen, a precursor or a large ligand, or was on Mo or a compound.", "That check is of clean faces. Among spectators only two values were checked, water's binding among O on Ru and CO's barrier to burning among O on Rh (with 0.44 of a layer, against the measured 0.5), and the mean absolute error was 0.18 eV (20% of the mean size) in rev-vdW-DF2, 0.33 (37%) in r²SCAN+rVV10, 0.18 (21%) in optB88-vdW and 0.27 (30%) in RPBE. These are too few for a pass.", "A lower arrangement may exist. A fragment that is no step's reactant has seldom had such a start.", "Of 161 random states and tops on covered faces, a search twice as long from another seed found one lower by over 0.1 eV for 29 (18%), by 1.12 eV at most, and only a higher one for 25. It found one for 1 of the 2 that had none.", "In 14 random cases with no spin in the narrower cells, VASP's r²SCAN+rVV10 gave the saddles' heights over their two ends within 0.008 eV of this program's on average (1.0% of their mean size), and 0.04 eV at worst."], "search": "The learned potential PET-MAD relaxed 73 starts, and then 32 changes to the lowest. Some were set aside, as it bonded to a spectator (2 starts). Another learned potential relaxed the lowest again. DFT relaxed 4 of the proposed structures.", "reaction": "NO(g) → NO*", "its_energy_eV": {"covered": {"rev-vdW-DF2": -2.82, "r²SCAN+rVV10": -2.79, "optB88-vdW": -2.79, "RPBE": -1.9, "range": "0.92 eV, 36% of their mean size (0.03 eV without RPBE)", "signs": "agree"}, "clean": {"rev-vdW-DF2": -2.86, "r²SCAN+rVV10": -2.9, "optB88-vdW": -2.79, "RPBE": -2.18}}, "rise_from_the_clean_face_eV": {"rev-vdW-DF2": 0.04, "r²SCAN+rVV10": 0.1, "optB88-vdW": 0.0, "RPBE": 0.28, "range": "0.28 eV, 267% of their mean size (0.10 eV without RPBE)", "signs": "too near zero to tell"}, "in_rev-vdW-DF2": {"bonded": "N to 3 Ru", "bonded_on_the_clean_face": "N to 3 Ru", "bonds_to_the_slab_Å": {"N1–Ru(s)": [2.02, 2.04, 2.04]}, "own_bonds_Å": {"N1–O2": 1.24}, "bader_charge_e": -0.7, "bader_charges_e": {"N1": -0.25, "O2": -0.45}, "work_function_eV": {"the_layer_alone": 3.63, "with_it": 3.79}, "wavenumbers_cm-1": "147 152 335 403 410 1365", "to_the_nearest_spectators_Å": ["O2–H(l) 2.62", "N1–O(l) 3.32", "N1–O(l) 3.46"], "structure_Å": "N1 0.00 0.00 1.19; O2 -0.01 -0.01 2.42; Ru(s) -1.35 -0.80 -0.09; Ru(s) 1.36 -0.80 -0.10; Ru(s) 0.02 1.61 -0.07; H(l) 2.29 -1.26 2.25; O(l) -2.72 1.75 1.91; O(l) 0.02 -3.37 1.98"}, "notes": ["Some of the clean face's values are from a cell of another width."], "run_times": ["a search for a fragment's layers with the learned potential PET-MAD (226 atoms): 8,138 s on 16 vCPUs (AMD EPYC).", "anneals by molecular dynamics, and relaxations with a learned potential, and not DFT (156 atoms): 108 s on one shared H100.", "relaxations with a learned potential, and not DFT, 2 runs (156 to 158 atoms): 3 to 5 s each on one shared H100.", "rev-vdW-DF2 relaxation of a slab in our DFT code, 8 runs (156 to 158 atoms): 301 to 1,228 s each on 16 vCPUs (AMD EPYC, Intel Xeon).", "a run of our DFT code that needed more memory (156 atoms): 382 s on 16 vCPUs (AMD EPYC).", "rev-vdW-DF2 single point on a slab in our DFT code, with a search for lower electronic states (156 atoms): 546 s on 32 vCPUs (AMD EPYC).", "a search for a fragment's poses with the learned potential PET-MAD (102 atoms): 141 s on 16 vCPUs (Intel Xeon).", "a search for a fragment's poses among spectators with the learned potential PET-MAD (158 atoms): 728 s on 16 vCPUs (AMD EPYC).", "rev-vdW-DF2 single point on a slab in our DFT code, with a search for lower electronic states, 3 runs (156 to 158 atoms): 96 to 1,937 s each on 16 vCPUs (AMD EPYC, Intel Xeon).", "r²SCAN+rVV10 single point on a slab in our DFT code, with a search for lower electronic states, 2 runs (156 to 158 atoms): 575 to 765 s each on 16 vCPUs (AMD EPYC, Intel Xeon).", "optB88-vdW single point on a slab in our DFT code, with a search for lower electronic states, 2 runs (156 to 158 atoms): 146 to 174 s each on 16 vCPUs (AMD EPYC).", "RPBE single point on a slab in our DFT code, with a search for lower electronic states, 2 runs (156 to 158 atoms): 134 to 143 s each on 16 vCPUs (AMD EPYC).", "rev-vdW-DF2 force constants of an adsorbate by finite differences in our DFT code (158 atoms): 411 s on 16 vCPUs (AMD EPYC)."]}